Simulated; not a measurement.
{"formula": "La12InGa5", "space_group": "Immm", "property": "plasma frequency and Fermi velocity", "method": {"name": "r²SCAN", "program": "The DFT code and BoltzTraP2 26.3.1", "known_error": "In our tests on 28 metals, its plasma frequencies missed the measured ones by 13% in the median and were mostly too high, most of all in the magnets Fe and FeSn, at 1.7 and 2.6 times the measured."}, "notes": ["BoltzTraP2 interpolated the bands from 439 irreducible k-points. The sums over the Fermi surface are at 300 K, without spin–orbit coupling. The plasma frequency is Drude's, unscreened. All electrons are taken to have one mean free path λ, which isn't calculated. Correlations that make electrons heavier are left out."], "structure": {"cell": {"a": 10.092, "b": 10.49, "c": 11.017}, "sites": [["La", "8l", 0, 0.1962, 0.2688], ["La", "8m", 0.2965, 0, 0.1755], ["La", "8n", 0.2271, 0.3261, 0], ["In", "2a", 0, 0, 0], ["Ga", "2c", 0.5, 0.5, 0], ["Ga", "4h", 0, 0.3644, 0.5], ["Ga", "4j", 0.5, 0, 0.3826]], "relaxed_in": "r²SCAN", "starting_structure": "a calculated one from the Alexandria database"}, "values": {"plasma_frequency_eV": 1.21, "rms_fermi_velocity_1e5_m_per_s": 1.45, "resistivity_times_mean_free_path_1e-16_ohm_m2": 55.7, "lowest_plasma_frequency_eV": 1.05, "highest_plasma_frequency_eV": 1.29, "resistivity_times_mean_free_path_along_best_axis_1e-16_ohm_m2": 48.8, "resistivity_times_mean_free_path_along_worst_axis_1e-16_ohm_m2": 69.8}, "ground_state": {"method": "r²SCAN", "program": "dft", "energy_above_hull_meV_per_atom": 36, "magnetic_order": "none"}, "notes_on_the_results": {"notes": ["The plasma frequency is 1.29 eV along a, 1.26 along b and 1.05 along c, with a root mean square of 1.21. On their own k-mesh, these sums have 0.86 states per eV and atom at the Fermi level.", "The resistivity times λ is 48.8 × 10⁻¹⁶ Ω m² along a, 52.4 along b and 69.8 along c, with a harmonic mean of 55.7."]}, "run_times": {"this_property": ["r²SCAN single point with band energies, 7 runs (18 atoms, 96 k-points): from 22 s (bands at 27 k-points) to 2.4 min (bands at 320 k-points) on 16 vCPUs, summing to 9.0 min.", "BoltzTraP2, band interpolation and Boltzmann transport, 4 runs (18 atoms, 13 bands): from 3 s (74 irreducible k-points) to 4 s (439 irreducible k-points) on 4 vCPUs (AMD EPYC), summing to 14 s.", "Together these used 2.4 vCPU-hours."]}}